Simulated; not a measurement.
{"formula": "KBa3RhO6", "space_group": "R-3c", "property": "refractive index and optical absorption", "method": {"name": "r²SCAN by independent particles, moved to HSE06's gap, without excitons, local fields, phonons or spin–orbit coupling", "program": "dft", "known_error": "We have no test on magnets, and in our tests on 54 other crystals with direct gaps over 1.2 eV, it missed the refractive index measured below the gap by 3% on average."}, "notes": ["The onsets share the error of HSE06's gap. In our one test on a magnet of a 4d or 5d metal HSE06's gap was about 2 eV wider than the measured one, and in 44 magnetic insulators of 3d metals it missed by 0.7 eV on average.", "Coordinates of k are in the reciprocal axes of the conventional cell.", "The remaining notes are on the crystal's structure and ground state.", "r²SCAN can choose the wrong magnetic order, or give one to a crystal that really has none."], "caution": "Some of these results are doubtful; see the notes after them.", "values": {"refractive_index_at_long_wavelengths": 2.5, "electronic_permittivity": 6.25, "refractive_index_at_589_nm": 2.21, "refractive_index_at_589_nm_by_polarisation": {"across c": 2.22, "along c": 2.2}, "birefringence_at_long_wavelengths": 0.224, "birefringence_at_589_nm": 0.31, "abbe_number": null, "onset_of_direct_absorption_at_1_per_μm_eV": 1.33, "onset_above_band_gap_eV": 0.01, "onset_of_direct_absorption_at_10_per_μm_eV": 1.38, "direct_absorption_at_589_nm_per_μm": 0, "efficiency_of_an_ideal_solar_cell_0.5_μm_thick_by_direct_absorption_percent": 24.6}, "structure": {"cell": {"a": 10.055, "c": 12.673}, "sites": [["K", "6a", 0, 0, 0.25], ["Ba", "18e", 0.3613, 0, 0.25], ["Rh", "6b", 0, 0, 0], ["O", "36f", 0.019, 0.1726, 0.4097]], "relaxed_in": "r²SCAN", "starting_structure": "a guess, made by putting other elements into another crystal's structure, and relaxing or resizing it with learned potentials"}, "ground_state": {"method": "r²SCAN", "program": "dft", "energy_above_hull_meV_per_atom": 0, "magnetic_order": "ferromagnetic", "kind_of_order_is_decided_in_this_method": false}, "notes_on_the_results": {"notes": ["Every transition is moved up by 1.17 eV, which makes the least direct gap 1.33 eV, as in HSE06. That is also its band gap, to within 0.02 eV.", "The transition across r²SCAN's least direct gap, at a point near k = (0.33, 0.33, 0), is forbidden or nearly so: its Kane energy 2|p|²/m is under 0.01 eV. No transition at that point up to 3.0 eV higher has a mean Kane energy of 1 eV. But absorption is strong just above that gap, so the transition across the least direct gap doesn't describe the edge.", "The polarisations' onsets lie close together: their spread, from where one reaches 1 per μm to where all do, is 0.01 eV.", "Up to 8 eV, the mean ε₂, smoothed by 0.1 eV, has 5 peaks, of which the lowest in energy and the most prominent are 9.3 at 1.5 eV, 3.4 at 2.7 eV, 4.4 at 5.5 eV and 7.1 at 6.9 eV.", "The mean index rises by 0.7396 from 656 to 486 nm, for an Abbe number of 1.7, which doesn't count, since the crystal absorbs at or near those wavelengths.", "Sunlight (AM1.5G) offers 35.5 mA/cm² above the band gap of 1.32 eV, of which a film 500 nm thick on a mirror, with no reflection at its front, absorbs 26.3. With only the radiative loss of a perfect absorber with that gap, a film's efficiency would be 24.6%. That is as uncertain as the absorption near the edge.", "The shift exceeds the gap that it corrects, so the strength of the absorption near the edge is uncertain. Where that absorption is strong, the index is uncertain too, even at long wavelengths. In a magnet one shift for all transitions is crude, and those within an ion's own shell, which colour many such crystals, are missing. Its magnetic order, with its orbitals, has less symmetry than the given structure, and so adds to any difference between polarisations. Domains, or warmth, would average that part out.", "The order of its spins splits polarisations that the given structure makes alike, so the spread of the onsets is unsure, and the birefringence may owe something to that order.", "HSE06 can hold up moments and open a false gap in a compound of a 4d or 5d metal that is really a metal, as many ruthenates and molybdates are.", "The remaining notes are on the crystal's structure and ground state.", "The magnetic order is undecided, since the lowest states are too close to rank with confidence.", "A distortion to a lower symmetry strains the crystal by up to 0.3% and shifts atoms by up to 0.06 Å, which is averaged out in the structure that is given.", "Without a U, the gap in r²SCAN of a compound with moments on an open d shell can be several times too narrow.", "The ground state leaves out spin–orbit coupling, which is strong on Rh, and can change or remove the moments, and with them the order and any gap."]}, "run_times": {"this_property": ["HSE06 single point with band energies (22 atoms, 16 k-points, bands at 3 k-points, spin-polarised): 88 s on 16 vCPUs (Intel Xeon).", "r²SCAN single point with independent-particle optics (22 atoms, 250 k-points, 209 bands, k·p interpolation between the k-points, spin-polarised): 2.2 min on 16 vCPUs (Intel Xeon).", "r²SCAN single point with independent-particle optics (22 atoms, 250 k-points, 1 k-point for the optics, 67 empty bands, spin-polarised): 60 s on 16 vCPUs (AMD EPYC).", "Together these used 75 vCPU-minutes."]}}